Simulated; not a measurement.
{"formula": "PbTiO3", "space_group": "P4mm", "property": "point defect", "of": {"defect": "O vacancy", "site": ["O", "1b", 0.5, 0.5, 0.8397]}, "method": {"name": "DD-RSH-CAM supercell at one k-point, with the atoms relaxed from where r²SCAN left them after a search in PBEsol, and corrected for its size, with r²SCAN's changes of energy in a larger supercell of 125 atoms", "program": "Our DFT code for the hybrid's energies, with VASP 6.6.1 for the search and the defect's orbitals, our DFT code for the band gap and the permittivities, and pydefect 0.10.1 for the correction", "known_error": "Seven anion vacancies' levels were 0.2 eV from measured ones on average; those tests had no larger supercell and no relaxation in the hybrid. Those checks against measurement, and any on this hybrid's levels in the notes, took its energies from VASP, and weren't repeated with our DFT code's, which are used here."}, "notes": ["An element's sites are numbered in the order in which the structure lists them.", "The remaining notes are on the crystal's structure and ground state.", "The gap in r²SCAN is typically 20 to 30% too narrow, by our tests."], "caution": "Some of these results are doubtful; see the notes after them.", "values": {"host_band_gap_eV": 3.91, "stable_charges": [2, 1, 0], "further_charges_may_be_stable": true, "transition_levels": [{"charges": "+2/+1", "above_valence_band_eV": 2.43, "below_conduction_band_eV": 1.48}, {"charges": "+1/0", "above_valence_band_eV": 3.19, "below_conduction_band_eV": 0.72}], "capture_of_a_carrier": {"charge_before": 1, "captures": "hole", "zero_phonon_line_eV": 2.43, "relaxation_energy_eV": 1.3, "mean_phonon_energy_meV": 84, "huang_rhys_factor": 15.6, "classical_barrier_to_nonradiative_capture_eV": 0.24, "emission_peak_if_radiative_eV": 1.13, "emission_width_at_300_K_eV": 0.81}}, "structure": {"cell": {"a": 3.842, "c": 4.486}, "sites": [["Pb", "1a", 0, 0, 0], ["Ti", "1b", 0.5, 0.5, 0.4515], ["O", "1b", 0.5, 0.5, 0.8397], ["O", "2c", 0.5, 0, 0.3486]], "relaxed_in": "r²SCAN", "starting_structure": "a measured one from the Crystallography Open Database"}, "ground_state": {"method": "r²SCAN", "program": "our DFT code", "energy_above_hull_meV_per_atom": 0, "magnetic_order": "none"}, "notes_on_the_results": {"notes": ["Charges from +2 to 0 were calculated, in a supercell of 60 atoms whose images lie 9.7 Å apart. There, at one mean-value k-point, away from Γ, VASP relaxed twelve defect structures with PBEsol, and then, with r²SCAN, the best at each charge that the defect held. A relaxation stops, often at its first step in the second functional, once it is predicted to gain under 4 meV more in the first or 8 meV in the second, and that gain is counted. One that runs out of steps may have up to 50 meV left. The size correction (after Kumagai and Oba) uses a static permittivity of 17 to 52 by axis. Each of two sites of O had its own search through the charges. The numbers here are for the site O1, on which the defect costs least in r²SCAN, to within 0.1 eV, in mid-gap.", "VASP then relaxed the perfect cell and three of the defect's structures in DD-RSH-CAM, on the same lattice. The perfect cell's atoms moved by up to 0.05 Å, which gained 0.44 eV, and the defect's structures were given the same moves beforehand. The valence-band top is the perfect cell's highest level, moved by r²SCAN's step from its k-point to the true top. The gap of 3.91 eV is DD-RSH-CAM's by our DFT code on r²SCAN's structure, plus the 0.14 eV by which relaxing widened it at the cell's k-point. These values leave out spin–orbit coupling, which narrows the ground state's gap by 0.02 eV. DD-RSH-CAM's share of exact exchange falls from 100% at short range to 17% at long range, which is the inverse of the crystal's electronic permittivity, and is half way between at 0.3 Å. Where a band edge is made of d levels whose shell isn't full, DD-RSH-CAM's gap can be far too wide: by 1 to 3 eV in the monoxides from MnO to NiO (Liu et al., 2020, J. Phys.: Condens. Matter 32, 015502). In our tests it is 0.7 eV too wide in TiO₂, whose shell is empty, and in LiCoO₂, whose cobalt has no moment, it is 6.5 eV where HSE06 gives 4.2. Our DFT code then relaxed each of VASP's DD-RSH-CAM supercells further, with its own PAW files, starting from VASP's spins, and sought no other spin. The hybrid's structures, energies and forces, the potentials for its size corrections and the perfect cell's moves, gain and levels are all our DFT code's. VASP's runs give only the shapes and heights of the defect's orbitals, which decide whether a state counts, and the atoms' shares of the spin.", "With r²SCAN, VASP also relaxed the states that are stable or nearly so in a larger supercell, of 125 atoms whose images lie 12.4 Å apart, and corrected them likewise. That changed their energies by −0.06 eV at +2, −0.03 eV at +1 and −0.05 eV at 0. DD-RSH-CAM wasn't run in that cell, and its energies at those charges are given the same changes.", "As the Fermi level rises through the gap, the defect's charge goes from +2 to +1, then 0. (+2/+1) lies 2.43 eV above the valence-band top and 1.48 eV below the conduction-band bottom. (+1/0) lies 3.19 eV above the valence-band top and 0.72 eV below the conduction-band bottom. No negative state was found to be stable in the gap.", "Counting from the valence-band top, the study from r²SCAN's energies, in HSE06's gap of 3.1 eV, has (+2/0) at 2.43 eV. That puts (+2/0) 0.63 eV below HSE06's conduction-band bottom.", "At a charge of +2, its nearest Ti (at first 1.69 Å away) moves about 0.75 Å outwards. At a charge of +1, with one unpaired electron and 96% of the atoms' spin on one Ti, its nearest Ti (at first 1.69 Å away) moves about 0.6 Å outwards. At a charge of 0, its nearest Ti (at first 1.69 Å away) moves about 0.05 Å outwards.", "At a charge of +1 the defect can capture a hole from the valence-band top, which frees 2.43 eV. The atoms then move, and give 1.30 eV to phonons, so the emission peaks at 1.13 eV. Of that relaxation, 0.37 eV is the correction for the cell's size, mostly for the ions' polarisation beyond it. The motion and its forces are only those within the cell. By the forces that set off that motion, the phonons' mean energy is 84 meV, and so the Huang–Rhys factor is 16. That makes the band 0.78 eV wide at half its height in the cold, and 0.81 eV at 300 K. The two states' parabolas cross 0.24 eV up, which is the classical barrier to capture without light. Any error in DD-RSH-CAM's gap passes into these energies. Stiff modes rule the phonons' mean energy, so the Huang–Rhys factor is a lower bound. This hybrid's light wasn't checked against measurement.", "No run was made at a negative charge, since the search stops where PBEsol shows no level of the defect's own for more electrons, so such a state isn't ruled out.", "The levels on the other site are only for information, and are from r²SCAN's energies in the first supercell, counted from HSE06's valence-band top. On O2 it costs 0.46 eV more in mid-gap, and has (+2/+1) at 2.14 eV; (+1/0) at 2.16 eV.", "The remaining notes are on the crystal's structure and ground state.", "Its cell's c ends 8% longer than in the measured structure from which it began, which is beyond the usual error."]}, "run_times": {"this_property": ["Our DFT code, r²SCAN DFPT permittivity and Born charges with their ground state (5 atoms, 150 k-points, further k-points of its own for the field's response): 5 s on 4 vCPUs (AMD EPYC).", "Our DFT code, RPA@r²SCAN dielectric matrix at one q-point with its ground state (5 atoms, 8 k-points, 594 empty bands, 150 eV screening cutoff): 3 s on 4 vCPUs (AMD EPYC).", "Our DFT code, DD-RSH-CAM single point (5 atoms, 180 k-points): 11 s on 16 vCPUs (AMD EPYC).", "Our DFT code, DD-RSH-CAM's screened stand-in single point with band energies (5 atoms, 180 k-points, bands at 2 k-points): 15 s on 16 vCPUs (AMD EPYC).", "Our DFT code, r²SCAN single point, 2 runs (5 atoms): 3 s (150 k-points) and 5 s (588 k-points) on 4 vCPUs (AMD EPYC).", "Our DFT code, HSE06 single point with band energies (5 atoms, 180 k-points, bands at 2 k-points): 19 s on 16 vCPUs (AMD EPYC).", "Our DFT code, r²SCAN single point with band energies (5 atoms, 256 k-points, bands at 4 k-points): 7 s on 4 vCPUs (Intel Xeon).", "Our DFT code, r²SCAN DFPT Γ-point phonons, permittivity and Born charges with their ground state (5 atoms, 150 k-points, further k-points of its own for the field's response): 19 s on 4 vCPUs (Intel Xeon 6975P-C).", "pydefect, finite-size charge corrections, 23 runs: 2 to 4 s each on 4 vCPUs, summing to 63 s.", "Our DFT code, DD-RSH-CAM single point of a supercell, 2 runs (1 k-point): 2.5 min (59 atoms) and 7.2 min (60 atoms) on 4 vCPUs (Intel Xeon).", "Our DFT code, DD-RSH-CAM further relaxation of a supercell's atoms, 4 runs (1 k-point): from 8.1 min (59 atoms, 3 steps) to 1.7 h (59 atoms, spin-polarised, 5 steps) on 4 vCPUs (Intel Xeon), summing to 2.3 h.", "Its runs, timed or not, include those on the perfect crystal, and the semilocal search for the defect's structures."]}}